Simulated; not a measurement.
{"formula": "La3Ir5Al6", "space_group": "Pmmn", "property": "Bader charges", "method": {"name": "r²SCAN, with Bader's analysis of the density", "program": "our DFT code", "known_error": "In our tests on over 100 crystals, our DFT code's and VASP's mean charges of an element differed by 0.01 e in the median, and by about 0.3 e at most, in perchlorates, where our DFT code's match a calculation with all the electrons."}, "notes": ["Sites are numbered by element in the order of the structure's list, and are given only where an element's atoms differ by 0.05 e or more.", "A Bader charge is not an oxidation state: in a salt it's usually smaller, and in an alloy it also counts how the atoms share the space.", "Our own script averages the atoms' charges, and gives any maximum of the density on a bond between two like atoms of a non-metal or metalloid to those atoms.", "Electrons between the atoms, as in an electride, count as an atom's unless the density has a maximum there.", "The values leave out spin–orbit coupling."], "values": {"mean_charges_e": {"La": 1.47, "Ir": -2.94, "Al": 1.71}, "charges_of_unlike_sites_e": {"La1": 1.57, "La2": 1.42, "Ir1": -2.56, "Ir2": -3.04, "Ir3": -3.02, "Al1": 1.76, "Al2": 1.88, "Al3": 1.76, "Al4": 1.55}, "mean_basin_volumes_Å3": {"La": 20.2, "Ir": 31.1, "Al": 7.9}}, "structure": {"origin_choice": 2, "cell": {"a": 4.139, "b": 12.833, "c": 9.917}, "sites": [["La", "2a", 0.25, 0.25, 0.2274], ["La", "4e", 0.25, 0.5545, 0.255], ["Ir", "2a", 0.25, 0.25, 0.6978], ["Ir", "4e", 0.25, 0.1383, 0.955], ["Ir", "4e", 0.25, 0.596, 0.6294], ["Al", "2b", 0.25, 0.75, 0.0761], ["Al", "2b", 0.25, 0.75, 0.4638], ["Al", "4e", 0.25, 0.0986, 0.5151], ["Al", "4e", 0.25, 0.5631, 0.9285]], "relaxed_in": "r²SCAN", "starting_structure": "a calculated one from the Alexandria database"}, "ground_state": {"method": "r²SCAN", "program": "our DFT code", "energy_above_hull_meV_per_atom": 65, "magnetic_order": "none"}, "run_times": {"this_property": ["Our DFT code, r²SCAN single point with Bader charges (28 atoms, 168 k-points): 27 s on 16 vCPUs (AMD EPYC)."]}}